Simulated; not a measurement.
{"formula": "Ra4SbBr4", "space_group": "C2/m", "property": "Mössbauer parameters", "of": {"nucleus": "121Sb"}, "method": {"name": "r²SCAN+rVV10", "program": "dft", "known_error": "In our tests its isomer shifts missed 16 measured ones by 0.5 mm/s on average, and its quadrupole couplings missed 83 measured ones of various elements, three of them Sb's, by 10% in the median."}, "notes": ["The parameters are for atoms at rest. Velocities are for the γ ray of 37.13 keV. The coupling is eQVzz, for the ground level's tabulated quadrupole moment Q of −543 mb (Stone, IAEA, INDC(NDS)-0833, 2021).", "The isomer shift is against InSb, from the density at the nucleus by a straight line that is fitted to the measured shifts of 16 sites. In our tests that line put InSb itself at +0.47 mm/s, and not at zero. How well it ranks similar crystals hasn't been tested.", "Spin–orbit coupling is left out, which can move the gradients at and beside Sb. In our tests it moved some heavy elements' by next to nothing, and Bi's in Bi₂Se₃ by over half.", "Where the asymmetry is near 1, the signs and Vzz's axis say little.", "The remaining notes are on the crystal's structure and ground state.", "Nearly all the compounds of Ra from which the hull is built are copies of like elements' compounds, so a missing competing phase is likelier than usual."], "structure": {"cell": {"a": 15.51, "b": 5.037, "c": 12.561, "beta": 122.14}, "sites": [["Ra", "4i", 0.2145, 0, 0.2983], ["Ra", "4i", 0.4001, 0, 0.0939], ["Sb", "2a", 0, 0, 0], ["Br", "4i", 0.1846, 0, 0.7844], ["Br", "4i", 0.3816, 0, 0.6152]], "relaxed_in": "r²SCAN+rVV10", "starting_structure": "a guess, made by putting other elements into another crystal's structure, with its cell estimated from like compounds, by learned potentials and a fit to DFT's volumes"}, "values": {"sites": {"Sb": {"isomer_shift_mm_per_s": 1.01, "quadrupole_coupling_mm_per_s": 1.62, "Vzz_1e21_V_per_m2": 3.68, "asymmetry": 0.98}}}, "ground_state": {"method": "r²SCAN+rVV10", "program": "dft", "energy_above_hull_meV_per_atom": 100, "magnetic_order": "none"}, "notes_on_the_results": {"notes": ["At Sb the asymmetry is so near 1 that the quadrupole coupling and Vzz have no sign.", "By Löwdin's projections, Sb's valence shell holds 1.46 s and 3.96 p electrons, of which the p orbital along the axis of Vzz holds 1.31 electrons, and the two across it 1.32 each on average. These counts move charge from anions to cations, so they compare only between sites with like neighbours, and to about 0.03 electron. In our tests an imbalance of under 0.2 electron followed the gradient poorly. In a few test crystals an s electron was worth about −19 mm/s of shift, and a p electron +1."]}, "run_times": {"this_property": ["r²SCAN+rVV10 single point with electric field gradients, 2 runs (9 atoms): 22 s (480 k-points) and 73 s (1,080 k-points) on 16 vCPUs.", "r²SCAN+rVV10 single point (9 atoms, 240 k-points): 19 s on 16 vCPUs (AMD EPYC).", "Together these used 30 vCPU-minutes."]}}